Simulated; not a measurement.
{"formula": "Cu3MnSe4", "space_group": "I-42m", "property": "band gap", "method": {"name": "HSE06, without phonons or spin–orbit coupling", "program": "dft", "known_error": "In our tests HSE06 and r²SCAN disagreed on which magnets are half-metals, as on Co₂MnSi and Co₂FeSi, and we have no test of one spin's gap against measurement."}, "notes": ["HSE06 exaggerates a metal's splitting of the spins, and can make a half-metal of one that really has no such gap, or no moments.", "The calculation keeps the crystal's symmetry, so it could miss a gap that needs orbitals or charges to order, or atoms to pair.", "The remaining notes are on the crystal's structure and ground state.", "Without a U, r²SCAN can turn an insulating sulfide or selenide with moments into a metal, as r²SCAN did GaV₄S₈ in our tests, though most such metals had no gap in HSE06 either.", "r²SCAN can give a metal moments that are too large, or that the real one lacks, and can choose the wrong order."], "values": {"band_gap_eV": 0.0, "gap_of_one_spin_eV": 3.25}, "structure": {"cell": {"a": 5.515, "c": 11.069}, "sites": [["Cu", "2a", 0, 0, 0], ["Cu", "4d", 0, 0.5, 0.25], ["Mn", "2b", 0, 0, 0.5], ["Se", "8i", 0.2533, 0.2533, 0.3732]], "relaxed_in": "r²SCAN", "starting_structure": "a calculated one from the Open Quantum Materials Database"}, "ground_state": {"method": "r²SCAN", "program": "dft", "energy_above_hull_meV_per_atom": 42, "band_gap_eV": 0.0, "magnetic_order": "ferrimagnetic"}, "notes_on_the_results": {"notes": ["It is a half-metal in HSE06: the minority spin has a gap of 3.25 eV, with the Fermi level about 0.2 eV above the gap's lower edge.", "In r²SCAN it isn't a half-metal.", "The remaining notes are on the crystal's structure and ground state.", "Another structure of this formula, one built by analogy with a form of Cu₃VSe₄, in space group P-43m, lies 10 meV per atom below the crystal."]}, "run_times": {"this_property": ["HSE06 single point with band energies, 2 runs (8 atoms, 5×5×5 k-mesh, bands at 12 k-points, spin-polarised): 82 s to 1.9 min each on 16 vCPUs (AMD EPYC).", "PBEsol+U single point, 2 runs (8 atoms, 16 k-points, spin-polarised): 7 s each on 4 vCPUs (AMD EPYC).", "PBEsol+U search for the lowest filling of the orbitals (8 atoms, 16 k-points, spin-polarised, light settings): 8 s on 4 vCPUs (AMD EPYC).", "Together these used 53 vCPU-minutes."]}}